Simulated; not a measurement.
{"material": "amorphous Dy₂Si₂O₇ on GaN", "family": "amorphous insulators on GaN and silicon carbide", "design": {"channel": "GaN", "host": "Dy", "guest": "Si", "share": 0.5, "nitrogen": 0}, "what": "one cell of amorphous Dy₂Si₂O₇", "formula": "Dy20O70Si20", "method": "Quenched from the melt with the learned potential PET-MAD, which also gave the vibrations, and relaxed with its cell in r²SCAN (our DFT code). The gap with vibrations is from one snapshot, so its difference from the gap at rest is noisy. A gap is at Γ. It passes over one filled level for every 20 anions, and up to as many empty ones that are spread over fewer than ten atoms. The optical permittivity is from r²SCAN in VASP.", "check_against_measurements": {"summary": "Barriers for holes were compared with 18 photoemission values from three groups, mostly of simple oxides on GaN. A change of insulator within one group's values was 0.63 eV off, against 1.03 eV for predicting no change, but among the metal oxides alone it was hardly better than predicting no change. Barriers for electrons failed the same check (1.6 eV off, no better than no change), and oxynitrides, the interface's own dipole and the other properties are unchecked.", "properties": {"barrier for holes": {"bar": "missed, with an error in a change of 0.63 eV, where 0.5 was allowed and predicting no change gives 1.03", "least_change_taken_as_resolved": "0.65 eV"}}, "failed": {"barrier for electrons": "an error in a change of 1.63 eV, against a bar of 0.50 and 1.60 for predicting no change"}}, "known_limit": "Against 12 measured cases on GaN and SiC, ten of this method's conduction edges were within about 0.8 eV, as often high as low. MgO's was about 3 eV too low, and that of an oxide of Al and Ti 1.5 eV too high. So a change in the barrier for electrons between insulators was no better than predicting none. Where our DFT code holds a lanthanide's 4f shell in the core, it uses pslibrary's PAW files with an added f projector. That projector was set by agreement with VASP, so a repeat in VASP isn't wholly independent.", "caveats": ["The learned potential treated Dy as Y. DFT has Dy with its 4f shell in the core, so the edges leave out any 4f levels.", "By our own rule, a cell is partly crystallised if its cations' strongest Bragg peak is over half a perfect crystal's. Glassy ones have 0.15 to 0.4 of it, and some lie between.", "The hybrid's gaps of these glasses can miss those of real films by about 2 eV either way. Silica's is 9.9 eV against a measured 8.9 (Afanas'ev and Stesmans, 2000), and MgO's barriers on GaN are 2.3 eV for holes and 0.1 for electrons, against a measured 1.2 and 2.8 (Supardan and colleagues, 2019)."], "quench_ps": 13.8, "partly_crystallised": false, "density_g_cm3": 5.685, "optical_permittivity_zz": 3.068, "gap_ev": {"r2scan": 5.055, "hse06": 6.117, "dielectric_dependent_pbe0": 7.595, "dielectric_dependent_pbe0_with_vibrations": 7.313}, "cations": {"Dy": {"anions_around": 7.15, "median_bond_angstrom": 2.343}, "Si": {"anions_around": 4.0, "median_bond_angstrom": 1.626}}, "largest_force_left_ev_angstrom": 0.037, "structure_from_learned_potential": {"lattice_angstrom": [[11.408, 0.0, 0.0], [0.0, 11.408, 0.0], [0.0, 0.0, 11.408]], "sites_fractional": [["O", 0.674, 0.3021, 0.3988], ["O", 0.1463, 0.7344, 0.3431], ["O", 0.4663, 0.9111, 0.6394], ["O", 0.8232, 0.0169, 0.7398], ["O", 0.4124, 0.1537, 0.6243], ["Dy", 0.2849, 0.1843, 0.4361], ["O", 0.3594, 0.5946, 0.5444], ["O", 0.8274, 0.393, 0.0369], ["O", 0.4186, 0.9631, 0.224], ["Si", 0.7717, 0.6422, 0.2608], ["O", 0.9988, 0.8021, 0.5107], ["Dy", 0.819, 0.7353, 0.4954], ["O", 0.8866, 0.2163, 0.3517], ["O", 0.0988, 0.5865, 0.1667], ["Dy", 0.1235, 0.3707, 0.5946], ["O", 0.4666, 0.2159, 0.3566], ["Dy", 0.315, 0.9086, 0.8306], ["Si", 0.9391, 0.8792, 0.0955], ["Dy", 0.361, 0.3551, 0.9352], ["Si", 0.9626, 0.0016, 0.7109], ["Dy", 0.7761, 0.3652, 0.2388], ["O", 0.5887, 0.2973, 0.6352], ["O", 0.7806, 0.6409, 0.8706], ["Dy", 0.0767, 0.1126, 0.9621], ["O", 0.2132, 0.2508, 0.0184], ["O", 0.4423, 0.814, 0.4304], ["O", 0.3115, 0.3224, 0.7501], ["O", 0.7486, 0.6251, 0.1247], ["O", 0.7396, 0.4447, 0.7659], ["O", 0.2662, 0.8298, 0.61], ["O", 0.0514, 0.9831, 0.3505], ["Dy", 0.222, 0.9114, 0.2663], ["O", 0.6077, 0.3765, 0.143], ["O", 0.5924, 0.5199, 0.5548], ["O", 0.1689, 0.4854, 0.9196], ["O", 0.9897, 0.8596, 0.7434], ["Si", 0.9743, 0.9356, 0.4593], ["Si", 0.0363, 0.8205, 0.871], ["Si", 0.556, 0.1609, 0.6326], ["O", 0.6059, 0.094, 0.7461], ["Si", 0.2982, 0.1854, 0.71], ["O", 0.9118, 0.6758, 0.3005], ["O", 0.8107, 0.8715, 0.1535], ["O", 0.1951, 0.1892, 0.6141], ["O", 0.5539, 0.3113, 0.921], ["Si", 0.978, 0.3148, 0.3953], ["O", 0.9765, 0.0133, 0.0986], ["Dy", 0.6673, 0.4699, 0.9601], ["Si", 0.3079, 0.5003, 0.4498], ["O", 0.1107, 0.2736, 0.421], ["O", 0.4185, 0.2061, 0.0923], ["O", 0.2601, 0.2632, 0.2415], ["O", 0.5623, 0.8279, 0.132], ["Si", 0.0489, 0.69, 0.2497], ["Dy", 0.2458, 0.6332, 0.0393], ["O", 0.142, 0.9013, 0.918], ["Si", 0.0905, 0.5512, 0.8224], ["Si", 0.8781, 0.2597, 0.0308], ["Dy", 0.6014, 0.17, 0.0317], ["O", 0.6872, 0.7372, 0.3325], ["O", 0.3275, 0.4664, 0.0945], ["O", 0.6518, 0.8701, 0.7784], ["Si", 0.5716, 0.8156, 0.6739], ["Si", 0.6014, 0.1813, 0.3873], ["O", 0.6549, 0.0876, 0.2908], ["Si", 0.6999, 0.0052, 0.8062], ["O", 0.2958, 0.0985, 0.8189], ["O", 0.0008, 0.2543, 0.1044], ["O", 0.5602, 0.6499, 0.9579], ["Si", 0.8294, 0.5561, 0.7691], ["Dy", 0.706, 0.7774, 0.9986], ["O", 0.5077, 0.7034, 0.7321], ["O", 0.7429, 0.5304, 0.3464], ["Dy", 0.4549, 0.4389, 0.6554], ["O", 0.3424, 0.7156, 0.8882], ["O", 0.3181, 0.7895, 0.1309], ["O", 0.1421, 0.5508, 0.6891], ["Dy", 0.862, 0.0604, 0.2542], ["Dy", 0.1549, 0.6899, 0.5444], ["Si", 0.2814, 0.1799, 0.1243], ["Dy", 0.7409, 0.4082, 0.5664], ["Dy", 0.1193, 0.3892, 0.1572], ["Dy", 0.5848, 0.9068, 0.3089], ["O", 0.0508, 0.0795, 0.7806], ["O", 0.4378, 0.5104, 0.8328], ["O", 0.3963, 0.5185, 0.3393], ["O", 0.6908, 0.0121, 0.9456], ["Dy", 0.4425, 0.3685, 0.225], ["O", 0.6027, 0.1031, 0.5098], ["O", 0.7805, 0.1918, 0.1186], ["Si", 0.4296, 0.8791, 0.1063], ["O", 0.3077, 0.9902, 0.4487], ["O", 0.9375, 0.3704, 0.5233], ["O", 0.219, 0.0555, 0.1342], ["O", 0.9813, 0.0212, 0.5718], ["Dy", 0.5326, 0.6384, 0.4334], ["O", 0.9027, 0.1943, 0.9127], ["O", 0.6419, 0.7781, 0.5592], ["O", 0.9231, 0.8284, 0.9615], ["O", 0.3255, 0.3709, 0.5102], ["Si", 0.4627, 0.6482, 0.8566], ["O", 0.0446, 0.8041, 0.1587], ["O", 0.1676, 0.516, 0.448], ["Si", 0.368, 0.8885, 0.5293], ["O", 0.9727, 0.4101, 0.289], ["O", 0.9587, 0.5022, 0.8077], ["O", 0.8383, 0.6, 0.6317], ["O", 0.4261, 0.9396, 0.9791], ["O", 0.0868, 0.687, 0.8743], ["O", 0.8383, 0.9251, 0.4123]]}, "structure_after_r2scan": {"lattice_angstrom": [[11.006, 0.137, -0.242], [0.137, 11.763, 0.426], [-0.242, 0.426, 11.149]], "sites_fractional": [["O", 0.6471, 0.3062, 0.3638], ["O", 0.1644, 0.7239, 0.3579], ["O", 0.4624, 0.9296, 0.6316], ["O", 0.8575, 0.0269, 0.7689], ["O", 0.4289, 0.1713, 0.6256], ["Dy", 0.2863, 0.189, 0.4413], ["O", 0.3586, 0.5777, 0.557], ["O", 0.8117, 0.3914, 0.0139], ["O", 0.4476, 0.9304, 0.2571], ["Si", 0.7904, 0.6235, 0.2747], ["O", 0.0107, 0.805, 0.5147], ["Dy", 0.8226, 0.7423, 0.5031], ["O", 0.879, 0.2284, 0.3481], ["O", 0.1057, 0.5942, 0.1718], ["Dy", 0.1269, 0.3743, 0.5986], ["O", 0.4599, 0.191, 0.3439], ["Dy", 0.2867, 0.9239, 0.8478], ["Si", 0.9378, 0.8809, 0.1069], ["Dy", 0.3459, 0.3688, 0.9383], ["Si", 0.9882, 0.982, 0.7245], ["Dy", 0.7698, 0.37, 0.2143], ["O", 0.6179, 0.2969, 0.6206], ["O", 0.7693, 0.6389, 0.8576], ["Dy", 0.0717, 0.1277, 0.964], ["O", 0.2031, 0.2522, 0.0219], ["O", 0.3524, 0.7953, 0.4727], ["O", 0.3117, 0.3359, 0.7434], ["O", 0.7786, 0.6258, 0.1329], ["O", 0.6952, 0.4607, 0.751], ["O", 0.2438, 0.8591, 0.6591], ["O", 0.0414, 0.9893, 0.3474], ["Dy", 0.2361, 0.9045, 0.2907], ["O", 0.5903, 0.4176, 0.1298], ["O", 0.5843, 0.5279, 0.5257], ["O", 0.1459, 0.4594, 0.9301], ["O", 0.9886, 0.8425, 0.7596], ["Si", 0.9746, 0.9369, 0.4643], ["Si", 0.0277, 0.7899, 0.894], ["Si", 0.5778, 0.1683, 0.6266], ["O", 0.6262, 0.0992, 0.7536], ["Si", 0.3187, 0.1997, 0.7183], ["O", 0.928, 0.6619, 0.3271], ["O", 0.8117, 0.8921, 0.173], ["O", 0.2007, 0.1907, 0.631], ["O", 0.5324, 0.3132, 0.8885], ["Si", 0.9773, 0.3213, 0.3875], ["O", 0.9808, 0.0078, 0.0803], ["Dy", 0.6353, 0.4715, 0.9473], ["Si", 0.3075, 0.4967, 0.4521], ["O", 0.1122, 0.2769, 0.4254], ["O", 0.4224, 0.2155, 0.0889], ["O", 0.2578, 0.2756, 0.2399], ["O", 0.5807, 0.8156, 0.1351], ["Si", 0.0613, 0.684, 0.265], ["Dy", 0.2504, 0.6516, 0.0453], ["O", 0.1478, 0.8386, 0.9555], ["Si", 0.0668, 0.5347, 0.8277], ["Si", 0.8549, 0.2603, 0.001], ["Dy", 0.556, 0.1366, 0.9663], ["O", 0.7016, 0.7119, 0.3412], ["O", 0.3191, 0.4721, 0.0953], ["O", 0.6909, 0.8829, 0.715], ["Si", 0.5727, 0.8336, 0.6472], ["Si", 0.6045, 0.1738, 0.3728], ["O", 0.6747, 0.0929, 0.2835], ["Si", 0.7209, 0.9908, 0.7957], ["O", 0.3427, 0.1169, 0.8384], ["O", 0.9648, 0.2354, 0.1101], ["O", 0.5541, 0.6558, 0.9596], ["Si", 0.8042, 0.5515, 0.7604], ["Dy", 0.709, 0.7624, 0.999], ["O", 0.5201, 0.724, 0.7241], ["O", 0.7617, 0.5024, 0.3422], ["Dy", 0.4885, 0.4347, 0.67], ["O", 0.3382, 0.7308, 0.8759], ["O", 0.3312, 0.784, 0.1479], ["O", 0.1287, 0.5496, 0.6988], ["Dy", 0.8798, 0.0889, 0.2315], ["Dy", 0.1812, 0.6914, 0.5587], ["Si", 0.287, 0.187, 0.1359], ["Dy", 0.741, 0.4189, 0.5294], ["Dy", 0.1142, 0.3988, 0.1334], ["Dy", 0.6531, 0.904, 0.2966], ["O", 0.0987, 0.0288, 0.805], ["O", 0.4376, 0.5288, 0.8292], ["O", 0.3825, 0.5338, 0.3337], ["O", 0.6856, 0.9589, 0.9304], ["Dy", 0.4469, 0.3765, 0.2427], ["O", 0.6244, 0.1088, 0.5101], ["O", 0.7441, 0.181, 0.0527], ["Si", 0.4441, 0.8717, 0.1267], ["O", 0.2848, 0.0017, 0.4598], ["O", 0.9386, 0.3749, 0.5136], ["O", 0.2336, 0.0629, 0.1609], ["O", 0.9931, 0.0112, 0.5818], ["Dy", 0.4986, 0.664, 0.4272], ["O", 0.9207, 0.2262, 0.8837], ["O", 0.6165, 0.7997, 0.518], ["O", 0.9142, 0.8144, 0.9821], ["O", 0.343, 0.3661, 0.498], ["Si", 0.46, 0.6637, 0.8451], ["O", 0.0445, 0.8077, 0.1836], ["O", 0.1624, 0.5141, 0.4602], ["Si", 0.3349, 0.9014, 0.5562], ["O", 0.9742, 0.4099, 0.2678], ["O", 0.9337, 0.4846, 0.8042], ["O", 0.8246, 0.5934, 0.6202], ["O", 0.4239, 0.953, 0.003], ["O", 0.0588, 0.6557, 0.8932], ["O", 0.8296, 0.9276, 0.4242]]}, "run_times": ["r²SCAN and HSE06 on the channel's crystal in our DFT code (4 atoms): 11 s on 16 vCPUs (Intel Xeon).", "melt, quench and vibrations of the glass with PET-MAD, 6 runs (110 atoms): 1,764 to 3,794 s each on 4 vCPUs (AMD EPYC).", "r²SCAN relaxation of the glass in our DFT code, 6 runs (110 atoms): 126 to 556 s each on 16 vCPUs (AMD EPYC, Intel Xeon).", "levels of the glass in our DFT code, once with HSE06 and twice with dielectric-dependent PBE0, 6 runs (110 atoms): 210 to 660 s each on 16 vCPUs (AMD EPYC, Intel Xeon).", "melt and quench of the insulator on the channel with PET-MAD, 10 runs (287 atoms): 1,273 to 1,642 s each on 16 vCPUs (AMD EPYC, Intel Xeon).", "r²SCAN relaxation of the stack in our DFT code, 10 runs (377 atoms): 651 to 1,443 s each on 16 vCPUs (Intel Xeon)."]}